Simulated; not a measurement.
{"formula": "CrRhTaO6", "space_group": "P4_2nm", "property": "orbital make-up of the electronic states", "method": {"name": "r²SCAN+U (U = 1 eV on Cr), with Löwdin's projections of the states", "program": "our DFT code", "known_error": "In our tests on eleven compounds of Cr to Ni, VASP's U, which acts on other orbitals than our DFT code's, gave the d states 1 to 9 points more of the valence edge, in one made the lowest empty state another band's, and moved the d states' centre up by up to 0.4 eV and the anion's p down by up to 0.6 in the five where those were compared, while another choice of orbitals often changes a share by 10 to 60% of itself."}, "notes": ["Our DFT code projects the states on free atoms' orbitals, made orthogonal by Löwdin's method, and our own script averages over energy, so counts and shares are approximate.", "A shell's centre is the mean energy of the middle 80% of its filled states, over all its element's atoms, and its marks are the means around their 10% and 90% points. Its count includes its share of the bonds, so a formally empty shell has one too.", "What a shell has below the lowest energy that is counted, as in the 2s bands of N, O and F, is left out, so its count can be short.", "Energies are from the Fermi level, and states are counted down to −12 eV. A shell may have gaps between its marks, so its centre is a mean and needn't be a level. Weight in a distant band can pull a mark far out, and the centre too.", "The U lowers the filled states of the shell that it acts on and raises the empty ones, so these figures depend on its size.", "Densities of states are of both spins, and are converged to about 5%, except beside narrow peaks and in dips. Those at the Fermi level are averaged over about 0.1 eV, so beside a steep edge they take in its tail.", "The rest of the states lies in shells that aren't named, such as most elements' outer s, or in no orbital, as between the atoms. Most metals' empty p shells aren't projected on, so their neighbours' counts and shares take in part of that weight.", "These states are calculated without spin–orbit coupling, which would split Ta 5d.", "The remaining notes are on the crystal's structure and ground state.", "The magnetic orders were compared without spin–orbit coupling, which is strong on Rh, and can change which is lowest.", "r²SCAN+U can choose the wrong magnetic order, or give one to a crystal that really has none."], "caution": "The crystal's structure or ground state is in some doubt; see the notes after the results.", "values": {"filled_shells": {"Cr 3d": {"electrons_per_atom": 4.0, "centre_eV": -2.96, "lower_mark_eV": -6.2, "upper_mark_eV": -0.8}, "Rh 4d": {"electrons_per_atom": 7.0, "centre_eV": -3.29, "lower_mark_eV": -6.7, "upper_mark_eV": -0.7}, "Ta 5d": {"electrons_per_atom": 2.3, "centre_eV": -5.21, "lower_mark_eV": -7.0, "upper_mark_eV": -2.1}, "O 2p": {"electrons_per_atom": 4.9, "centre_eV": -4.15, "lower_mark_eV": -6.6, "upper_mark_eV": -1.6}}, "states_at_the_fermi_level_per_eV_per_atom": 0.087, "mean_states_per_eV_per_atom_in_ranges_from_the_fermi_level": {"−1.5 to 0 eV": 0.57, "−0.3 to 0 eV": 0.15, "0 to 0.3 eV": 0.33, "0 to 1.5 eV": 0.084}, "shares_at_the_fermi_level_percent": {"Rh 4d": 42, "O 2p": 40, "Cr 3d": 12, "Ta 5d": 3, "the rest": 2}, "states_at_the_fermi_level_per_eV_per_atom_of_its_element": {"Cr 3d": 0.093, "Rh 4d": 0.33, "Ta 5d": 0.023, "O 2p": 0.052}}, "structure": {"cell": {"a": 4.608, "c": 9.058}, "sites": [["Cr", "2a", 0, 0, 0], ["Rh", "2a", 0, 0, 0.3349], ["Ta", "2a", 0, 0, 0.6646], ["O", "4c", 0.194, 0.194, 0.1652], ["O", "4c", 0.1962, 0.1962, 0.8338], ["O", "4c", 0.2021, 0.2021, 0.5051]], "relaxed_in": "r²SCAN+U (U = 1 eV on Cr)", "starting_structure": "a calculated one from the Alexandria database"}, "ground_state": {"method": "r²SCAN+U", "program": "our DFT code", "energy_above_hull_meV_per_atom": 38, "magnetic_order": "ferrimagnetic"}, "notes_on_the_results": {"notes": ["Within 1.5 eV of the Fermi level the density of states, per eV and atom and averaged over about 0.1 eV, is highest (1.02) at −1.25 eV. It stays above half of that from −1.48 to −0.63 eV. Unaveraged, it is under 0.002, as in a gap or a very light band, from about +0.36 to +1.06 eV.", "The remaining notes are on the crystal's structure and ground state.", "The electrons with a U may settle in several states, and this is the lowest that a search found in this cell.", "The crystal comes out as a metal with its U, which suits insulators: a U favours moments, and an order of charges or orbitals that would open a gap can be missed."]}, "run_times": {"this_property": ["Our DFT code, r²SCAN+U single point with density of states (18 atoms, 256 k-points, 1,568-point k-mesh for the density of states, spin-polarised): 1.8 min on 16 vCPUs (AMD EPYC)."]}}